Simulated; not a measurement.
{"formula": "KBiMn2Cl8", "space_group": "P-1", "property": "band gap", "method": {"name": "HSE06, without phonons or spin–orbit coupling, but for the values that name the coupling", "program": "dft", "known_error": "In our tests on 44 magnetic insulators of 3d metals, HSE06 missed the measured gap, mostly an edge of absorption, by 0.7 eV on average, and was usually too wide."}, "notes": ["Whether the gap is direct is judged in the zone of the magnetic cell, which is twice as large as the crystal's primitive cell and folds its bands.", "Excitations within a partly filled d shell can absorb light far below this gap.", "That is with the moments along c, and is only an estimate, since a magnet's band edges may be other states in the two methods.", "The remaining notes are on the crystal's structure and ground state.", "r²SCAN+U+rVV10 can choose the wrong magnetic order, or give one to a crystal that really has none."], "values": {"band_gap_eV": 4.05, "gap_type": "indirect", "least_direct_gap_eV": 4.14, "band_gap_with_spin_orbit_eV": 3.18, "sizes_of_the_largest_moments_within_atomic_spheres_μB": {"Mn": 4.43}}, "structure": {"cell": {"a": 6.192, "b": 6.324, "c": 8.452, "alpha": 83.56, "beta": 81.89, "gamma": 85.38}, "sites": [["K", "1a", 0, 0, 0], ["Bi", "1b", 0, 0, 0.5], ["Mn", "2i", 0.459, 0.4776, 0.2243], ["Cl", "2i", 0.2399, 0.7954, 0.7213], ["Cl", "2i", 0.2535, 0.3373, 0.4848], ["Cl", "2i", 0.2921, 0.8435, 0.2599], ["Cl", "2i", 0.2791, 0.3684, 0.0111]], "relaxed_in": "r²SCAN+U+rVV10 (U = 1.7 eV on Mn)", "starting_structure": "a calculated one from the Alexandria database"}, "ground_state": {"method": "r²SCAN+U+rVV10", "program": "dft", "energy_above_hull_meV_per_atom": 74, "band_gap_eV": 3.42, "band_gap_with_spin_orbit_eV": 2.55, "magnetic_order": "antiferromagnetic"}, "notes_on_the_results": {"notes": ["The gap with spin–orbit coupling is HSE06's, less the 0.87 eV that the coupling takes from the gap in r²SCAN+U+rVV10 on this structure."]}, "run_times": {"this_property": ["HSE06 single point with band energies (24 atoms, 12 k-points, bands at 8 k-points, spin-polarised): 78 s on 32 vCPUs (Intel Xeon)."]}}